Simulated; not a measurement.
{"formula": "Ba2RhIrO6", "space_group": "C2/m", "property": "altermagnetism and spin splitting", "method": {"name": "r²SCAN", "program": "dft", "known_error": "Its classing of a given order agreed with a second analysis for all 137 antiferromagnets in our tests, so it is as sure as the calculated order and structure."}, "notes": ["These values belong to the calculated collinear order, which may well not be the real one, and another order would have others.", "The values leave out spin–orbit coupling.", "The remaining notes are on the crystal's structure and ground state.", "The magnetic orders were compared without spin–orbit coupling, which is strong on Ir, and can change which is lowest.", "r²SCAN can choose the wrong magnetic order, or give one to a crystal that really has none."], "caution": "The crystal's structure or ground state is in some doubt; see the notes after the results.", "values": {"is_altermagnet": false, "largest_spin_moment_within_a_sphere_μB": 0.74}, "structure": {"cell": {"a": 9.932, "b": 5.782, "c": 10.352, "beta": 111.31}, "sites": [["Ba", "4i", 0.1275, 0, 0.3777], ["Ba", "4i", 0.2804, 0, 0.8577], ["Rh", "4i", 0.4155, 0, 0.2264], ["Ir", "2a", 0, 0, 0], ["Ir", "2d", 0, 0.5, 0.5], ["O", "4i", 0.2142, 0, 0.0783], ["O", "4i", 0.3844, 0, 0.619], ["O", "8j", 0.005, 0.2382, 0.8642], ["O", "8j", 0.1205, 0.2704, 0.6406]], "relaxed_in": "r²SCAN", "starting_structure": "a calculated one from the Alexandria database"}, "ground_state": {"method": "r²SCAN", "program": "dft", "energy_above_hull_meV_per_atom": 3, "magnetic_order": "antiferromagnetic"}, "notes_on_the_results": {"notes": ["In the calculated order, spins are opposed in all of the Ir1–Ir2 pairs at 5.72 Å and in all of the Ir1–Ir1 pairs at 5.75 Å. An element's sites are numbered as they come in the structure. The real crystal's pattern can be another.", "It isn't an altermagnet, since a translation takes one spin's atoms to the other's, which makes the two spins' bands the same at every k-point. None of the orders that were searched is one.", "The remaining notes are on the crystal's structure and ground state.", "The crystal's relaxation began in space group R-3m with 20 atoms in the primitive cell, and didn't keep that symmetry.", "Against the structure on which the magnetic orders were first compared, the lowest one's relaxation strains the crystal by up to 2.4% and shifts atoms by up to 0.48 Å.", "Without a U, the gap in r²SCAN of a compound with moments on an open d shell can be several times too narrow."]}}